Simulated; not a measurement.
{"series": "the dangling bond left at site 152 in a stack of Si₃N₄ on the polar faces of Al₀.₂₅Ga₀.₇₅N, and in stacks of the same bonding, by the channel's share of Al", "what_changes": "the channel's share of Al", "about": "These values are gathered from the members' own records, and the series may have further members that aren't given here. A pair of members is compared in the methods that have both. The methods disagree on it if two put it in opposite orders, each by more than any stated margin, and it's otherwise too close to tell if one is within that margin. Signs are counted likewise. A percentage is null where the mean size is within the margin. Agreement between methods doesn't show that they're right.", "quantities": [{"quantity": "the level +1/0, in eV over the valence edge that each member names", "methods_and_checks": ["Plane-wave PAW DFT, with waves that fade out about a cutoff of 510 eV and end at 561, the one k-point (¼, ¼, ¼) and 0.01 eV of Gaussian smearing. The meta-GGA r²SCAN and the screened hybrid HSE06 each relaxed all the atoms, at a fixed lattice. Each cell is a periodic stack of 200 to 350 atoms or so, and a charge's images are corrected for in a model of layered dielectrics. Each charge has the lowest form that a search found near that site with the charge kept at the defect. Where a level lies outside the stack's gap, one of its charges is only metastable, and may lie several eV over a form that gives its carrier to the bands. A layer's band edges are calculated apart, in the same functional on a k-mesh, and lined up by the potential at its inner atoms. They are the bulk material's, and lack a thin layer's confinement, though a monolayer's are those of the lone sheet. A crystal's have r²SCAN's shift from spin–orbit coupling, which nothing else has, and a glass's lie in the tails of its bands. Against 10 measured levels of dangling bonds at Si and SiC under SiO₂, HSE06 was 0.58 eV off on average (28% of the gap). That failed our check, as it did no better between like cases than predicting no change. On Si its +1/0 levels were on average 0.31 eV too low (28%), and its 0/−1 levels 0.13 eV too high (12%). On SiC those of a C adatom over a second-layer C, which may not be the measured centre, were 2.01 eV too high (62%). On the hollow site, which was tried afterwards, its +1/0 level was 0.43 eV too low (13%), and its 0/−1 level 0.92 eV too high (28%). Against 46 measured levels of main-group defects in bulk crystals, placed in the middle of such stacks' channels, HSE06 gave a value for 43, and was 0.13 eV off on average (7% of the gap). That missed our marks, but beat predicting no change between like cases. Against 24 measured levels of transition metals placed likewise, HSE06 was 0.18 eV off on average (13% of the gap). That passed our check. Against 9 measured levels in insulators, which are less surely assigned, HSE06 gave a value for 7, and was 0.54 eV off on average (8% of the insulator's calculated gap), mostly too low. That missed our marks, but beat predicting no change between like cases. Against 36 measured valence offsets at insulators, HSE06 was 0.73 eV off on average (36% of their size), mostly too low. That missed our marks, but beat predicting no change between like cases. HSE06's isotropic hyperfine couplings were a median of 22% from 9 measured ones. That missed our marks, but beat predicting no change between like cases."], "members": [{"member": "0%: a dangling bond on N, backed by two Si and one Ga, 1.1 Å into the amorphous Si₃N₄ from interface 1, the Ga face, (0001), of GaN under Si₃N₄ (at H152), from the valence edge of GaN", "HSE06": 1.29, "HISS": 1.57, "TASK": 0.48, "r²SCAN": 0.5}, {"member": "25%: a dangling bond on N, backed by two Si and one Ga, 1.1 Å into the amorphous Si₃N₄ from interface 1, the metal face, (0001), of Al₀.₂₅Ga₀.₇₅N under Si₃N₄ (at H152), from the valence edge of Al₀.₂₅Ga₀.₇₅N", "HSE06": 1.51, "HISS": 1.81, "TASK": 0.7, "r²SCAN": 0.72}], "agreement": {"margin": 0.05, "HISS against HSE06": {"on_each_member's_sign": {"agree": 2, "disagree": 0}, "on_each_pair's_order": {"agree": 1, "disagree": 0}, "mean_difference": 0.29, "mean_absolute_difference_as_percent_of_the_mean_size": 20.7, "mean_absolute_difference_in_changes_between_members_as_percent_of_their_mean_size": 9.1}, "TASK against HSE06": {"on_each_member's_sign": {"agree": 2, "disagree": 0}, "on_each_pair's_order": {"agree": 1, "disagree": 0}, "mean_difference": -0.81, "mean_absolute_difference_as_percent_of_the_mean_size": 57.9, "mean_absolute_difference_in_changes_between_members_as_percent_of_their_mean_size": 0.0}, "r²SCAN against HSE06": {"on_each_member's_sign": {"agree": 2, "disagree": 0}, "on_each_pair's_order": {"agree": 1, "disagree": 0}, "mean_difference": -0.79, "mean_absolute_difference_as_percent_of_the_mean_size": 56.4, "mean_absolute_difference_in_changes_between_members_as_percent_of_their_mean_size": 0.0}}}, {"quantity": "the level 0/−1, in eV over the valence edge that each member names", "methods_and_checks": ["Plane-wave PAW DFT, with waves that fade out about a cutoff of 510 eV and end at 561, the one k-point (¼, ¼, ¼) and 0.01 eV of Gaussian smearing. The meta-GGA r²SCAN and the screened hybrid HSE06 each relaxed all the atoms, at a fixed lattice. Each cell is a periodic stack of 200 to 350 atoms or so, and a charge's images are corrected for in a model of layered dielectrics. Each charge has the lowest form that a search found near that site with the charge kept at the defect. Where a level lies outside the stack's gap, one of its charges is only metastable, and may lie several eV over a form that gives its carrier to the bands. A layer's band edges are calculated apart, in the same functional on a k-mesh, and lined up by the potential at its inner atoms. They are the bulk material's, and lack a thin layer's confinement, though a monolayer's are those of the lone sheet. A crystal's have r²SCAN's shift from spin–orbit coupling, which nothing else has, and a glass's lie in the tails of its bands. Against 10 measured levels of dangling bonds at Si and SiC under SiO₂, HSE06 was 0.58 eV off on average (28% of the gap). That failed our check, as it did no better between like cases than predicting no change. On Si its +1/0 levels were on average 0.31 eV too low (28%), and its 0/−1 levels 0.13 eV too high (12%). On SiC those of a C adatom over a second-layer C, which may not be the measured centre, were 2.01 eV too high (62%). On the hollow site, which was tried afterwards, its +1/0 level was 0.43 eV too low (13%), and its 0/−1 level 0.92 eV too high (28%). Against 46 measured levels of main-group defects in bulk crystals, placed in the middle of such stacks' channels, HSE06 gave a value for 43, and was 0.13 eV off on average (7% of the gap). That missed our marks, but beat predicting no change between like cases. Against 24 measured levels of transition metals placed likewise, HSE06 was 0.18 eV off on average (13% of the gap). That passed our check. Against 9 measured levels in insulators, which are less surely assigned, HSE06 gave a value for 7, and was 0.54 eV off on average (8% of the insulator's calculated gap), mostly too low. That missed our marks, but beat predicting no change between like cases. Against 36 measured valence offsets at insulators, HSE06 was 0.73 eV off on average (36% of their size), mostly too low. That missed our marks, but beat predicting no change between like cases. HSE06's isotropic hyperfine couplings were a median of 22% from 9 measured ones. That missed our marks, but beat predicting no change between like cases."], "members": [{"member": "0%: a dangling bond on N, backed by two Si and one Ga, 1.1 Å into the amorphous Si₃N₄ from interface 1, the Ga face, (0001), of GaN under Si₃N₄ (at H152), from the valence edge of GaN", "HSE06": 1.55, "HISS": 1.92, "TASK": 1.11, "r²SCAN": 1.14}, {"member": "25%: a dangling bond on N, backed by two Si and one Ga, 1.1 Å into the amorphous Si₃N₄ from interface 1, the metal face, (0001), of Al₀.₂₅Ga₀.₇₅N under Si₃N₄ (at H152), from the valence edge of Al₀.₂₅Ga₀.₇₅N", "HSE06": 1.74, "HISS": 2.14, "TASK": 1.32, "r²SCAN": 1.33}], "agreement": {"margin": 0.05, "HISS against HSE06": {"on_each_member's_sign": {"agree": 2, "disagree": 0}, "on_each_pair's_order": {"agree": 1, "disagree": 0}, "mean_difference": 0.385, "mean_absolute_difference_as_percent_of_the_mean_size": 23.4, "mean_absolute_difference_in_changes_between_members_as_percent_of_their_mean_size": 15.8}, "TASK against HSE06": {"on_each_member's_sign": {"agree": 2, "disagree": 0}, "on_each_pair's_order": {"agree": 1, "disagree": 0}, "mean_difference": -0.43, "mean_absolute_difference_as_percent_of_the_mean_size": 26.1, "mean_absolute_difference_in_changes_between_members_as_percent_of_their_mean_size": 10.5}, "r²SCAN against HSE06": {"on_each_member's_sign": {"agree": 2, "disagree": 0}, "on_each_pair's_order": {"agree": 1, "disagree": 0}, "mean_difference": -0.41, "mean_absolute_difference_as_percent_of_the_mean_size": 24.9, "mean_absolute_difference_in_changes_between_members_as_percent_of_their_mean_size": 0.0}}}, {"quantity": "the formation energy of charge +1, in eV, from the site with its H, with atoms exchanged with their elements and the Fermi level at the valence edge that each member names", "methods_and_checks": ["Plane-wave PAW DFT, with waves that fade out about a cutoff of 510 eV and end at 561, the one k-point (¼, ¼, ¼) and 0.01 eV of Gaussian smearing. The meta-GGA r²SCAN and the screened hybrid HSE06 each relaxed all the atoms, at a fixed lattice. Each cell is a periodic stack of 200 to 350 atoms or so, and a charge's images are corrected for in a model of layered dielectrics. Each charge has the lowest form that a search found near that site with the charge kept at the defect. Where a level lies outside the stack's gap, one of its charges is only metastable, and may lie several eV over a form that gives its carrier to the bands. A layer's band edges are calculated apart, in the same functional on a k-mesh, and lined up by the potential at its inner atoms. They are the bulk material's, and lack a thin layer's confinement, though a monolayer's are those of the lone sheet. A crystal's have r²SCAN's shift from spin–orbit coupling, which nothing else has, and a glass's lie in the tails of its bands. Against 10 measured levels of dangling bonds at Si and SiC under SiO₂, HSE06 was 0.58 eV off on average (28% of the gap). That failed our check, as it did no better between like cases than predicting no change. On Si its +1/0 levels were on average 0.31 eV too low (28%), and its 0/−1 levels 0.13 eV too high (12%). On SiC those of a C adatom over a second-layer C, which may not be the measured centre, were 2.01 eV too high (62%). On the hollow site, which was tried afterwards, its +1/0 level was 0.43 eV too low (13%), and its 0/−1 level 0.92 eV too high (28%). Against 46 measured levels of main-group defects in bulk crystals, placed in the middle of such stacks' channels, HSE06 gave a value for 43, and was 0.13 eV off on average (7% of the gap). That missed our marks, but beat predicting no change between like cases. Against 24 measured levels of transition metals placed likewise, HSE06 was 0.18 eV off on average (13% of the gap). That passed our check. Against 9 measured levels in insulators, which are less surely assigned, HSE06 gave a value for 7, and was 0.54 eV off on average (8% of the insulator's calculated gap), mostly too low. That missed our marks, but beat predicting no change between like cases. Against 36 measured valence offsets at insulators, HSE06 was 0.73 eV off on average (36% of their size), mostly too low. That missed our marks, but beat predicting no change between like cases. HSE06's isotropic hyperfine couplings were a median of 22% from 9 measured ones. That missed our marks, but beat predicting no change between like cases."], "members": [{"member": "0%: a dangling bond on N, backed by two Si and one Ga, 1.1 Å into the amorphous Si₃N₄ from interface 1, the Ga face, (0001), of GaN under Si₃N₄ (at H152), from the valence edge of GaN", "HSE06": 0.63, "HISS": 0.49, "r²SCAN": 1.2}, {"member": "25%: a dangling bond on N, backed by two Si and one Ga, 1.1 Å into the amorphous Si₃N₄ from interface 1, the metal face, (0001), of Al₀.₂₅Ga₀.₇₅N under Si₃N₄ (at H152), from the valence edge of Al₀.₂₅Ga₀.₇₅N", "HSE06": 0.42, "HISS": 0.24, "r²SCAN": 0.98}], "agreement": {"margin": 0.05, "all methods": {"on_each_member's_sign": {"agree": 2, "disagree": 0}, "on_each_pair's_order": {"agree": 1, "disagree": 0}}, "HISS against HSE06": {"on_each_member's_sign": {"agree": 2, "disagree": 0}, "on_each_pair's_order": {"agree": 1, "disagree": 0}, "mean_difference": -0.16, "mean_absolute_difference_as_percent_of_the_mean_size": 30.5, "mean_absolute_difference_in_changes_between_members_as_percent_of_their_mean_size": 19.0}, "r²SCAN against HSE06": {"on_each_member's_sign": {"agree": 2, "disagree": 0}, "on_each_pair's_order": {"agree": 1, "disagree": 0}, "mean_difference": 0.565, "mean_absolute_difference_as_percent_of_the_mean_size": 107.6, "mean_absolute_difference_in_changes_between_members_as_percent_of_their_mean_size": 4.8}}}, {"quantity": "the formation energy of charge 0, in eV, from the site with its H, with atoms exchanged with their elements", "methods_and_checks": ["Plane-wave PAW DFT, with waves that fade out about a cutoff of 510 eV and end at 561, the one k-point (¼, ¼, ¼) and 0.01 eV of Gaussian smearing. The meta-GGA r²SCAN and the screened hybrid HSE06 each relaxed all the atoms, at a fixed lattice. Each cell is a periodic stack of 200 to 350 atoms or so, and a charge's images are corrected for in a model of layered dielectrics. Each charge has the lowest form that a search found near that site with the charge kept at the defect. Where a level lies outside the stack's gap, one of its charges is only metastable, and may lie several eV over a form that gives its carrier to the bands. A layer's band edges are calculated apart, in the same functional on a k-mesh, and lined up by the potential at its inner atoms. They are the bulk material's, and lack a thin layer's confinement, though a monolayer's are those of the lone sheet. A crystal's have r²SCAN's shift from spin–orbit coupling, which nothing else has, and a glass's lie in the tails of its bands. Against 10 measured levels of dangling bonds at Si and SiC under SiO₂, HSE06 was 0.58 eV off on average (28% of the gap). That failed our check, as it did no better between like cases than predicting no change. On Si its +1/0 levels were on average 0.31 eV too low (28%), and its 0/−1 levels 0.13 eV too high (12%). On SiC those of a C adatom over a second-layer C, which may not be the measured centre, were 2.01 eV too high (62%). On the hollow site, which was tried afterwards, its +1/0 level was 0.43 eV too low (13%), and its 0/−1 level 0.92 eV too high (28%). Against 46 measured levels of main-group defects in bulk crystals, placed in the middle of such stacks' channels, HSE06 gave a value for 43, and was 0.13 eV off on average (7% of the gap). That missed our marks, but beat predicting no change between like cases. Against 24 measured levels of transition metals placed likewise, HSE06 was 0.18 eV off on average (13% of the gap). That passed our check. Against 9 measured levels in insulators, which are less surely assigned, HSE06 gave a value for 7, and was 0.54 eV off on average (8% of the insulator's calculated gap), mostly too low. That missed our marks, but beat predicting no change between like cases. Against 36 measured valence offsets at insulators, HSE06 was 0.73 eV off on average (36% of their size), mostly too low. That missed our marks, but beat predicting no change between like cases. HSE06's isotropic hyperfine couplings were a median of 22% from 9 measured ones. That missed our marks, but beat predicting no change between like cases."], "members": [{"member": "0%: a dangling bond on N, backed by two Si and one Ga, 1.1 Å into the amorphous Si₃N₄ from interface 1, the Ga face, (0001), of GaN under Si₃N₄ (at H152), from the valence edge of GaN", "HSE06": 1.93, "HISS": 2.06, "r²SCAN": 1.7}, {"member": "25%: a dangling bond on N, backed by two Si and one Ga, 1.1 Å into the amorphous Si₃N₄ from interface 1, the metal face, (0001), of Al₀.₂₅Ga₀.₇₅N under Si₃N₄ (at H152), from the valence edge of Al₀.₂₅Ga₀.₇₅N", "HSE06": 1.92, "HISS": 2.06, "r²SCAN": 1.7}], "agreement": {"margin": 0.05, "all methods": {"on_each_member's_sign": {"agree": 2, "disagree": 0}, "on_each_pair's_order": {"agree": 0, "disagree": 0, "too_close_to_tell": 1}}, "HISS against HSE06": {"on_each_member's_sign": {"agree": 2, "disagree": 0}, "on_each_pair's_order": {"agree": 0, "disagree": 0, "too_close_to_tell": 1}, "mean_difference": 0.135, "mean_absolute_difference_as_percent_of_the_mean_size": 7.0, "mean_absolute_difference_in_changes_between_members_as_percent_of_their_mean_size": null}, "r²SCAN against HSE06": {"on_each_member's_sign": {"agree": 2, "disagree": 0}, "on_each_pair's_order": {"agree": 0, "disagree": 0, "too_close_to_tell": 1}, "mean_difference": -0.225, "mean_absolute_difference_as_percent_of_the_mean_size": 11.7, "mean_absolute_difference_in_changes_between_members_as_percent_of_their_mean_size": null}}}, {"quantity": "the formation energy of charge −1, in eV, from the site with its H, with atoms exchanged with their elements and the Fermi level at the valence edge that each member names", "methods_and_checks": ["Plane-wave PAW DFT, with waves that fade out about a cutoff of 510 eV and end at 561, the one k-point (¼, ¼, ¼) and 0.01 eV of Gaussian smearing. The meta-GGA r²SCAN and the screened hybrid HSE06 each relaxed all the atoms, at a fixed lattice. Each cell is a periodic stack of 200 to 350 atoms or so, and a charge's images are corrected for in a model of layered dielectrics. Each charge has the lowest form that a search found near that site with the charge kept at the defect. Where a level lies outside the stack's gap, one of its charges is only metastable, and may lie several eV over a form that gives its carrier to the bands. A layer's band edges are calculated apart, in the same functional on a k-mesh, and lined up by the potential at its inner atoms. They are the bulk material's, and lack a thin layer's confinement, though a monolayer's are those of the lone sheet. A crystal's have r²SCAN's shift from spin–orbit coupling, which nothing else has, and a glass's lie in the tails of its bands. Against 10 measured levels of dangling bonds at Si and SiC under SiO₂, HSE06 was 0.58 eV off on average (28% of the gap). That failed our check, as it did no better between like cases than predicting no change. On Si its +1/0 levels were on average 0.31 eV too low (28%), and its 0/−1 levels 0.13 eV too high (12%). On SiC those of a C adatom over a second-layer C, which may not be the measured centre, were 2.01 eV too high (62%). On the hollow site, which was tried afterwards, its +1/0 level was 0.43 eV too low (13%), and its 0/−1 level 0.92 eV too high (28%). Against 46 measured levels of main-group defects in bulk crystals, placed in the middle of such stacks' channels, HSE06 gave a value for 43, and was 0.13 eV off on average (7% of the gap). That missed our marks, but beat predicting no change between like cases. Against 24 measured levels of transition metals placed likewise, HSE06 was 0.18 eV off on average (13% of the gap). That passed our check. Against 9 measured levels in insulators, which are less surely assigned, HSE06 gave a value for 7, and was 0.54 eV off on average (8% of the insulator's calculated gap), mostly too low. That missed our marks, but beat predicting no change between like cases. Against 36 measured valence offsets at insulators, HSE06 was 0.73 eV off on average (36% of their size), mostly too low. That missed our marks, but beat predicting no change between like cases. HSE06's isotropic hyperfine couplings were a median of 22% from 9 measured ones. That missed our marks, but beat predicting no change between like cases."], "members": [{"member": "0%: a dangling bond on N, backed by two Si and one Ga, 1.1 Å into the amorphous Si₃N₄ from interface 1, the Ga face, (0001), of GaN under Si₃N₄ (at H152), from the valence edge of GaN", "HSE06": 3.47, "HISS": 3.98, "r²SCAN": 2.84}, {"member": "25%: a dangling bond on N, backed by two Si and one Ga, 1.1 Å into the amorphous Si₃N₄ from interface 1, the metal face, (0001), of Al₀.₂₅Ga₀.₇₅N under Si₃N₄ (at H152), from the valence edge of Al₀.₂₅Ga₀.₇₅N", "HSE06": 3.67, "HISS": 4.2, "r²SCAN": 3.03}], "agreement": {"margin": 0.05, "all methods": {"on_each_member's_sign": {"agree": 2, "disagree": 0}, "on_each_pair's_order": {"agree": 1, "disagree": 0}}, "HISS against HSE06": {"on_each_member's_sign": {"agree": 2, "disagree": 0}, "on_each_pair's_order": {"agree": 1, "disagree": 0}, "mean_difference": 0.52, "mean_absolute_difference_as_percent_of_the_mean_size": 14.6, "mean_absolute_difference_in_changes_between_members_as_percent_of_their_mean_size": 10.0}, "r²SCAN against HSE06": {"on_each_member's_sign": {"agree": 2, "disagree": 0}, "on_each_pair's_order": {"agree": 1, "disagree": 0}, "mean_difference": -0.635, "mean_absolute_difference_as_percent_of_the_mean_size": 17.8, "mean_absolute_difference_in_changes_between_members_as_percent_of_their_mean_size": 5.0}}}]}